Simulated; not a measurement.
{"formula": "La3NiPd2Sn3", "space_group": "P-62m", "property": "phonon spectrum", "method": {"name": "harmonic phonons by finite displacements in r²SCAN", "program": "The DFT code for the forces and phonopy 4.13 for the interpolation, with our own scripts for the force constants and sums", "known_error": "In our tests on crystals that r²SCAN makes metals without moments, the entropy at 298 K was typically 2% from the measured one and at worst 13% too low (13 crystals), the highest optical frequency at Γ, without any longitudinal shift, typically 4% and at worst 14% (14), and the zone's boundary wasn't tested."}, "notes": ["The force constants are from frozen waves at 6 distinct wavevectors, on a superlattice that is at least 15 Å across.", "The electrons are smeared by 0.15 eV, which weakens any anomaly that comes from the Fermi surface.", "The sums over the modes are given whether or not the crystal survives to each temperature, and leave out anharmonicity, thermal expansion and the electrons' part.", "The k-points can move a metal's low modes far: in our tests a denser mesh raised one by half in one metal, and made a large imaginary one real in another.", "An instability that the Fermi surface causes between the calculated wavevectors could be missed, as could a weak one to a uniform strain.", "The Debye temperature is that of a Debye spectrum with the same mean frequency, and can lie far from the usual one, which rests on the sound waves.", "The dispersion's lines are in the reciprocal axes of the conventional cell, and run from Γ up to the wave that doubles the primitive cell. A point with * is interpolated, which is least sure for the lowest branches, and can make a real mode imaginary.", "The values leave out spin–orbit coupling."], "structure": {"cell": {"a": 7.684, "c": 4.119}, "sites": [["La", "3f", 0.4117, 0, 0], ["Ni", "1a", 0, 0, 0], ["Pd", "2d", "1/3", "2/3", 0.5], ["Sn", "3g", 0.7619, 0, 0.5]], "relaxed_in": "r²SCAN", "starting_structure": "a calculated one from the Open Quantum Materials Database"}, "values": {"has_imaginary_modes": false, "highest_frequency_cm-1": 189, "optical_frequencies_at_gamma_cm-1": [81, 81, 86, 90, 92, 93, 93, 93, 93, 93, 101, 101, 112, 112, 113, 113, 126, 136, 136, 146, 146, 152, 161, 181], "frequencies_at_zone_boundary_cm-1": {"M": [52, 52, 53, 59, 76, 78, 84, 85, 86, 92, 92, 93, 100, 102, 105, 112, 112, 119, 123, 127, 131, 137, 140, 150, 152, 153, 180], "L": [65, 67, 71, 77, 79, 80, 85, 86, 86, 92, 92, 94, 98, 105, 107, 117, 118, 119, 120, 126, 135, 142, 146, 148, 154, 155, 188], "A": [70, 74, 74, 77, 77, 84, 84, 87, 87, 92, 92, 97, 105, 112, 112, 113, 114, 114, 116, 130, 131, 142, 147, 147, 153, 153, 189]}, "dispersion_cm-1": {"(ζ, 0, 0)": {"ζ = 0": [0, 0, 0, 81, 81, 86, 90, 92, 93, 93, 93, 93, 93, 101, 101, 112, 112, 113, 113, 126, 136, 136, 146, 146, 152, 161, 181], "ζ = 1/4*": [27, 29, 49, 72, 79, 79, 81, 88, 89, 93, 93, 97, 100, 103, 104, 112, 114, 116, 116, 126, 133, 135, 146, 148, 153, 155, 180], "ζ = 1/2": [52, 52, 53, 59, 76, 78, 84, 85, 86, 92, 92, 93, 100, 102, 105, 112, 112, 119, 123, 127, 131, 137, 140, 150, 152, 153, 180]}, "(ζ, ζ, 0)": {"ζ = 0": [0, 0, 0, 81, 81, 86, 90, 92, 93, 93, 93, 93, 93, 101, 101, 112, 112, 113, 113, 126, 136, 136, 146, 146, 152, 161, 181], "ζ = 1/3*": [56, 60, 60, 62, 65, 65, 85, 85, 89, 94, 94, 94, 101, 101, 108, 114, 115, 115, 124, 124, 133, 136, 136, 152, 152, 152, 180], "ζ = 1/2": [52, 52, 53, 59, 76, 78, 84, 85, 86, 92, 92, 93, 100, 102, 105, 112, 112, 119, 123, 127, 131, 137, 140, 150, 152, 153, 180]}, "(0, 0, ζ)": {"ζ = 0": [0, 0, 0, 81, 81, 86, 90, 92, 93, 93, 93, 93, 93, 101, 101, 112, 112, 113, 113, 126, 136, 136, 146, 146, 152, 161, 181], "ζ = 1/4": [47, 47, 75, 80, 82, 82, 88, 88, 90, 90, 92, 94, 94, 102, 102, 104, 107, 127, 134, 134, 138, 138, 145, 145, 148, 150, 185], "ζ = 1/2": [70, 74, 74, 77, 77, 84, 84, 87, 87, 92, 92, 97, 105, 112, 112, 113, 114, 114, 116, 130, 131, 142, 147, 147, 153, 153, 189]}}, "density_of_states": {"bin_width_cm-1": 10, "percent_of_modes": [0, 0, 0, 1, 1, 3, 6, 8, 15, 12, 10, 8, 8, 9, 10, 5, 0, 0, 4]}, "mean_frequency_cm-1": 107, "mean_frequency_by_element_cm-1": {"La": 104, "Ni": 133, "Pd": 88, "Sn": 115}, "debye_temperature_of_the_mean_frequency_K": 206, "widest_gap_cm-1": 19, "branch_groups": [{"branches": 26, "range_cm-1": [0, 161], "kinetic_energy_percent": {"La": 35, "Sn": 34, "Pd": 23}}, {"branches": 1, "range_cm-1": [180, 189], "kinetic_energy_percent": {"Ni": 71, "Sn": 26}}], "zero_point_energy_meV_per_atom": 20.0, "vibrational_free_energy_meV_per_atom": {"50 K": 19, "100 K": 13, "200 K": -15, "298 K": -54, "600 K": -218, "1000 K": -496}, "vibrational_entropy_J_per_K_mol_atoms": {"50 K": 6.3, "100 K": 17.8, "200 K": 33.3, "298 K": 42.9, "600 K": 60.1, "1000 K": 72.8}, "isochoric_heat_capacity_J_per_K_mol_atoms": {"50 K": 12.3, "100 K": 20.3, "200 K": 23.6, "298 K": 24.3, "600 K": 24.8, "1000 K": 24.9}, "isochoric_specific_heat_at_298_K_J_per_g_K": 0.21, "mean_on_site_force_constant_N_per_m": {"La": 97, "Ni": 66, "Pd": 50, "Sn": 99}, "rms_displacement_along_one_axis_at_298_K_Å": {"La": 0.085, "Ni": 0.1, "Pd": 0.104, "Sn": 0.084}, "rms_displacement_along_one_axis_at_0_K_Å": {"La": 0.036, "Ni": 0.049, "Pd": 0.044, "Sn": 0.037}, "rms_displacement_by_axis_at_298_K_Å": {"La": {"c": 0.083, "perpendicular to c": 0.086}, "Ni": {"c": 0.084, "perpendicular to c": 0.107}, "Pd": {"c": 0.102, "perpendicular to c": 0.105}, "Sn": {"c": 0.087, "perpendicular to c": 0.083}}}, "ground_state": {"method": "r²SCAN", "program": "dft", "energy_above_hull_meV_per_atom": 0, "magnetic_order": "none"}, "notes_on_the_results": {"notes": ["The zone's boundary is listed only where a wave doubles the cell. The softest mode there has 42% of its kinetic energy on La, 41% on Pd and 16% on Sn, and moves the atoms mostly perpendicular to c. Pd moves furthest."]}, "run_times": {"this_property": ["r²SCAN single point (9 atoms, 576 k-points): 66 s on 4 vCPUs (Intel Xeon).", "r²SCAN single point, 39 runs: from 59 s (9 atoms, 576 k-points) to 8.0 min (36 atoms, 144 k-points) on 16 vCPUs (Intel Xeon), summing to 2.3 h.", "phonopy, phonon spectrum and thermal properties from given force constants (9 atoms): 1 s on 4 vCPUs (Intel Xeon).", "phonopy, phonon density of states from given force constants (9 atoms): 1 s on 4 vCPUs (Intel Xeon).", "phonopy, phonon dispersion from given force constants (9 atoms): 1 s on 4 vCPUs (Intel Xeon).", "Together these used 36 vCPU-hours."]}}